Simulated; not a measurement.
{"formula": "Na2ClF6", "space_group": "P2_1/c", "property": "Bader charges", "method": {"name": "r²SCAN, with Bader's analysis of the density", "program": "our DFT code", "known_error": "In our tests on over 100 crystals, our DFT code's and VASP's mean charges of an element differed by 0.01 e in the median, and by about 0.3 e at most, in perchlorates, where our DFT code's match a calculation with all the electrons."}, "notes": ["Sites are numbered by element in the order of the structure's list, and are given only where an element's atoms differ by 0.05 e or more.", "A Bader charge is not an oxidation state: in a salt it's usually smaller, and in an alloy it also counts how the atoms share the space.", "Our own script averages the atoms' charges, and gives any maximum of the density on a bond between two like atoms of a non-metal or metalloid to those atoms.", "The remaining notes are on the crystal's structure and ground state.", "r²SCAN can choose the wrong magnetic order, or give one to a crystal that really has none."], "caution": "The crystal's structure or ground state is in some doubt; see the notes after the results.", "structure": {"cell": {"a": 5.902, "b": 5.573, "c": 8.476, "beta": 117.28}, "sites": [["Na", "4e", 0.3433, 0.1076, 0.7928], ["Cl", "2a", 0, 0, 0], ["F", "4e", 0.0519, 0.0547, 0.2217], ["F", "4e", 0.1947, 0.7373, 0.0709], ["F", "4e", 0.3839, 0.1964, 0.0718]], "relaxed_in": "r²SCAN", "starting_structure": "a calculated one from the Alexandria database"}, "values": {"mean_charges_e": {"Na": 0.91, "Cl": 1.48, "F": -0.55}, "charges_of_unlike_sites_e": {"F1": -0.5, "F2": -0.5, "F3": -0.65}, "mean_basin_volumes_Å3": {"Na": 8.6, "Cl": 10.3, "F": 15.8}}, "ground_state": {"method": "r²SCAN", "program": "our DFT code", "energy_above_hull_meV_per_atom": 100, "magnetic_order": "antiferromagnetic", "kind_of_order_is_decided_in_this_method": false}, "notes_on_the_results": {"notes": ["The remaining notes are on the crystal's structure and ground state.", "The magnetic order is undecided, since the lowest states are too close to rank with confidence.", "The gap depends on the order: in r²SCAN and on the same k-points, another state, with a net moment of 1.0 μB per formula unit, has a gap that is 0.16 eV narrower.", "Where a spin is spread over several atoms, as here, the gap in r²SCAN was typically about half of HSE06's in our tests."]}, "run_times": {"this_property": ["Our DFT code, r²SCAN single point with Bader charges (36 atoms, 80 k-points, spin-polarised): 43 s on 16 vCPUs (Intel Xeon)."]}}